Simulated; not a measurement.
{"formula": "Hf4Fe3Pd", "space_group": "Pmmm", "property": "Bader charges", "method": {"name": "r²SCAN, with Bader's analysis of the density", "program": "our DFT code", "known_error": "In our tests on over 100 crystals, our DFT code's and VASP's mean charges of an element differed by 0.01 e in the median, and by about 0.3 e at most, in perchlorates, where our DFT code's match a calculation with all the electrons."}, "notes": ["Sites are numbered by element in the order of the structure's list, and are given only where an element's atoms differ by 0.05 e or more.", "A Bader charge is not an oxidation state: in a salt it's usually smaller, and in an alloy it also counts how the atoms share the space.", "Our own script averages the atoms' charges, and gives any maximum of the density on a bond between two like atoms of a non-metal or metalloid to those atoms.", "Electrons between the atoms, as in an electride, count as an atom's unless the density has a maximum there.", "The values leave out spin–orbit coupling.", "The remaining notes are on the crystal's structure and ground state.", "r²SCAN puts the magnetic metals Cr, Fe and Co too low in energy beside many of their compounds, so one that has been made can seem unstable, most of all where that element is among its competing phases.", "r²SCAN can give a metal moments that are too large, or that the real one lacks, and can choose the wrong order."], "structure": {"cell": {"a": 3.201, "b": 4.558, "c": 8.972}, "sites": [["Hf", "1a", 0, 0, 0], ["Hf", "1c", 0, 0, 0.5], ["Hf", "2r", 0, 0.5, 0.2365], ["Fe", "1f", 0.5, 0.5, 0], ["Fe", "2s", 0.5, 0, 0.2524], ["Pd", "1h", 0.5, 0.5, 0.5]], "relaxed_in": "r²SCAN", "starting_structure": "a calculated one from the Alexandria database"}, "values": {"mean_charges_e": {"Hf": 1.33, "Fe": -1.24, "Pd": -1.6}, "charges_of_unlike_sites_e": {"Hf1": 1.26, "Hf2": 1.43, "Hf3": 1.31, "Fe1": -1.38, "Fe2": -1.17}, "mean_basin_volumes_Å3": {"Hf": 14.3, "Fe": 17.6, "Pd": 21.2}}, "ground_state": {"method": "r²SCAN", "program": "our DFT code", "energy_above_hull_meV_per_atom": 88, "magnetic_order": "ferromagnetic"}, "run_times": {"this_property": ["Our DFT code, r²SCAN single point with Bader charges (8 atoms, 800 k-points, spin-polarised): 1.8 min on 16 vCPUs (Intel Xeon)."]}}